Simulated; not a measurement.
{"formula": "CuZn", "space_group": "Pm-3m", "property": "shifts of the vibrations at Γ with pressure", "method": {"name": "harmonic modes at Γ, from force constants by perturbation theory in r²SCAN, in cells with 2% less and more volume, with the shape and atoms relaxed", "program": "The DFT code, with our own scripts for the modes and their slopes", "known_error": "In our only test on a metal, Sb, the slope was nearly twice the measured one, while in 14 insulators without moments, half of 62 measured slopes, all under 10 cm⁻¹ per GPa, were met within 0.4."}, "notes": ["A Grüneisen parameter is −d ln ν/d ln V, and a slope is that times the frequency over the bulk modulus, both at zero pressure and 0 K.", "In our tests on 20 non-magnetic metals in r²SCAN, 1.5 times the k-points along each axis changed the highest line's Grüneisen parameter by 3% or less in 18, and by 10 and 14% in the other two.", "In our tests, two codes' Grüneisen parameters differed by up to 0.15 for lines above 170 cm⁻¹, and mostly by up to 0.4 for those from 90 to 150, and none under 90 was compared.", "The k-points can move a metal's low modes far: in our tests a denser mesh raised one by half in one metal, and made a large imaginary one real in another."], "caution": "Some of these results are doubtful; see the notes after them.", "values": {"highest_mode_slope_cm-1_per_GPa": 3.4, "highest_mode_gruneisen_parameter": 2.17, "least_gruneisen_parameter_of_modes_from_50_cm-1": 2.17, "modes": [{"frequency_cm-1": 209, "symmetry": "T1u", "allowed_in": "infrared", "gruneisen_parameter": 2.17, "slope_cm-1_per_GPa": 3.4, "kinetic_energy_and_motion": "Cu 51%, Zn 49%"}], "bulk_modulus_GPa": 135}, "measured": ["Measured: bulk modulus 116.1 GPa (298 K, adiabatic, from single-crystal elastic constants, ultrasonic).", "Measured: bulk modulus 116.2 GPa (298 K, adiabatic).", "Measured: bulk modulus 116.2 GPa (from measured elastic constants)."], "structure": {"cell": {"a": 2.919}, "sites": [["Cu", "1a", 0, 0, 0], ["Zn", "1b", 0.5, 0.5, 0.5]], "relaxed_in": "r²SCAN", "starting_structure": "a measured one from the Crystallography Open Database"}, "ground_state": {"method": "r²SCAN", "program": "dft", "energy_above_hull_meV_per_atom": 2, "magnetic_order": "none"}, "notes_on_the_results": {"notes": ["If it's really a metal, free electrons largely hide the infrared lines.", "A separate calculation of its harmonic spectrum, by frozen waves, found no imaginary mode at its own wavevectors.", "The remaining notes are on the crystal's structure and ground state.", "Learned potentials relaxed some other structures of this formula and put them higher, and DFT didn't calculate them, so one may still be lower."]}, "run_times": {"this_property": ["r²SCAN relaxation in a fixed cell, 3 runs (2 atoms, 8,788 k-points, 1 step): 5 to 6 s each on 4 vCPUs (AMD EPYC), summing to 16 s.", "r²SCAN DFPT Γ-point phonons with their ground state, 3 runs (2 atoms, 8,788 k-points): 28 to 31 s each on 16 vCPUs (AMD EPYC), summing to 88 s.", "Together these used 25 vCPU-minutes."]}}